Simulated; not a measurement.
{"formula": "FeNi4Zn", "space_group": "C2/m", "property": "Bader charges", "method": {"name": "r²SCAN, with Bader's analysis of the density", "program": "our DFT code", "known_error": "In our tests on over 100 crystals, our DFT code's and VASP's mean charges of an element differed by 0.01 e in the median, and by about 0.3 e at most, in perchlorates, where our DFT code's match a calculation with all the electrons."}, "notes": ["A Bader charge is not an oxidation state: in a salt it's usually smaller, and in an alloy it also counts how the atoms share the space.", "Our own script averages the atoms' charges, and gives any maximum of the density on a bond between two like atoms of a non-metal or metalloid to those atoms.", "Electrons between the atoms, as in an electride, count as an atom's unless the density has a maximum there.", "The remaining notes are on the crystal's structure and ground state.", "r²SCAN puts the magnetic metals Cr, Fe and Co too low in energy beside many of their compounds, so one that has been made can seem unstable, most of all where that element is among its competing phases.", "r²SCAN can give a metal moments that are too large, or that the real one lacks, and can choose the wrong order."], "caution": "The crystal's structure or ground state is in some doubt; see the notes after the results.", "values": {"mean_charges_e": {"Fe": 0.42, "Ni": -0.17, "Zn": 0.25}, "mean_basin_volumes_Å3": {"Fe": 10.4, "Ni": 11.3, "Zn": 10.8}}, "structure": {"cell": {"a": 8.357, "b": 2.536, "c": 6.903, "beta": 114.43}, "sites": [["Fe", "2a", 0, 0, 0], ["Ni", "4i", 0.3327, 0, 0.1618], ["Ni", "4i", 0.3324, 0, 0.6698], ["Zn", "2c", 0, 0, 0.5]], "relaxed_in": "r²SCAN", "starting_structure": "a calculated one from the Alexandria database"}, "ground_state": {"method": "r²SCAN", "program": "our DFT code", "energy_above_hull_meV_per_atom": 96, "magnetic_order": "ferromagnetic", "kind_of_order_is_decided_in_this_method": false}, "notes_on_the_results": {"notes": ["The remaining notes are on the crystal's structure and ground state.", "The magnetic order is undecided, since the lowest states are too close to rank with confidence."]}, "run_times": {"this_property": ["Our DFT code, r²SCAN single point with Bader charges (6 atoms, 1,728 k-points, spin-polarised): 70 s on 16 vCPUs (Intel Xeon)."]}}